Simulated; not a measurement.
{"formula": "DyCoSn", "space_group": "Pnma", "property": "surface energy and work function", "of": {"face": "(1 0 1)", "termination": "DySn, with Dy at 0.25 Å beneath it as cut"}, "method": {"name": "r²SCAN on a slab", "program": "our DFT code", "known_error": "In our r²SCAN tests on four faces of Fe and Ni, work functions were 0.25 to 1.0 eV too low, and Fe's mean surface energy matched measurement; other magnets' are untested."}, "notes": ["The slab was started in the crystal's magnetic order, and no other was tried at the face.", "The surface stress is rough: in our test on one face of a metal, it went from 0.8 to 1.9 N/m with the mesh and the thickness.", "The moments are sizes, for each element's outermost atoms, however deep those lie. Each is within a sphere whose radius is about 0.4 of its atom's shortest bond, so a change in that bond at the face changes the value by that alone.", "The cut breaks 12.5 Dy–Co (3.13 to 3.70 Å), 12.5 Dy–Sn (3.13 to 3.29 Å), 4.2 Co–Sn (2.65 Å) and 4.2 Dy–Dy (3.72 Å) bonds per nm², for the two new faces together.", "The slab is bare and stoichiometric. A learned potential (PET-OMat) chose its cut and starting positions, from which r²SCAN relaxed it. A reconstruction may have been missed, and no other thickness was tried.", "The values leave out spin–orbit coupling.", "The remaining notes are on the crystal's structure and ground state.", "Dy is calculated as trivalent, with its 4f electrons held in the core, so their moment and levels are left out. Its PAW file is pslibrary's, regenerated with an added f projector that was set by agreement with VASP.", "r²SCAN puts the magnetic metals Cr, Fe and Co too low in energy beside many of their compounds, so one that has been made can seem unstable, most of all where that element is among its competing phases.", "A non-collinear magnetic order, of which none was calculated, may be lower.", "The ground state's values with spin–orbit coupling are our DFT code's without it, plus the changes that VASP finds in r²SCAN, since our DFT code can't add it with our PAW files that hold 4f electrons in the core.", "r²SCAN can give a metal moments that are too large, or that the real one lacks, and can choose the wrong order."], "caution": "The crystal's structure or ground state is in some doubt; see the notes after the results.", "structure": {"cell": {"a": 7.344, "b": 4.584, "c": 7.437}, "sites": [["Dy", "4c", 0.024, 0.25, 0.2119], ["Co", "4c", 0.3429, 0.25, 0.9335], ["Sn", "4c", 0.2084, 0.25, 0.6026]], "relaxed_in": "r²SCAN", "starting_structure": "a calculated one from the Materials Project", "slab": {"atoms": 24, "thickness_A": 10.5, "surface_cell": {"a": 4.58, "b": 10.45, "gamma": 90.0}}}, "values": {"surface_energy_J_per_m2": 1.07, "work_function_eV": 3.4, "tensile_surface_stress_averaged_over_directions_N_per_m": 1.1, "outer_atoms_move_out_from_slab_middle_A": {"Sn": 0.03, "Dy": -0.14}, "moment_within_spheres_of_topmost_atoms_μB": {"Co": 1.64}, "their_moment_within_spheres_in_the_crystal_μB": {"Co": 1.62}}, "ground_state": {"method": "r²SCAN", "program": "our DFT code", "energy_above_hull_meV_per_atom": 51, "magnetic_order_without_4f_moments": "antiferromagnetic"}, "notes_on_the_results": {"notes": ["The remaining notes are on the crystal's structure and ground state.", "Learned potentials relaxed some other structures of this formula and put them higher, and DFT didn't calculate them, so one may still be lower."]}, "run_times": {"this_property": ["The learned potential PET-OMat, first guess at the structure, which DFT may not use (12 atoms): 10 s on 4 vCPUs (AMD EPYC).", "The learned potential PET-OMat, screening and relaxations of candidate slabs, 3 runs (at most 96 atoms): from 53 s (1 face) to 3.6 min (14 faces) on 16 vCPUs, summing to 5.4 min.", "Our DFT code, r²SCAN relaxation in a fixed cell, 3 runs (24 atoms, spin-polarised, cell with vacuum): from 50 s to 98 s (both of those: 40 k-points, 5 steps) on 16 vCPUs (AMD EPYC), summing to 3.5 min.", "Our DFT code, r²SCAN single point, 6 runs (spin-polarised): from 41 s (12 atoms, 864 k-points) to 5.5 min (24 atoms, 72 k-points, cell with vacuum) on 16 vCPUs, summing to 13 min.", "Together these used 5.9 vCPU-hours.", "These runs were for 3 cuts of its faces together."]}}